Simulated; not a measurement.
{"material": "amorphous SiO₂/largely crystalline HfO₂ with an oxide layer of 75% Al and 25% Ga", "family": "dipole layers between amorphous silica and largely crystalline hafnia", "design": {"dopant": "Ga", "codopant": "Al", "share": 75}, "added_cations_1e14_per_cm2": {"Al": 5.44, "Ga": 1.81}, "method": "Learned potentials made this structure. NEP89 quenched the two films, and PET-MAD relaxed them, and then, with every mass set to 25 u, melted the middle of the stack at 5000 K, held it at 3200 K for 4.5 ps, cooled it to 1400 K in 9 ps and then to 100 K, and relaxed it. r²SCAN at 500 eV (PAW, Γ point, dipole correction) then relaxed it for up to 12 steps, towards 0.12 eV/Å. Atoms tagged 0 stayed where the potentials put them, and those tagged 2 moved as one body. The undoped stacks' and crystalline oxides' values were calculated beforehand in the DFT code, with the same PAW files. A threshold shift is the vacuum step of a blank, which is the same stack with a layer of HfO₂, less this stack's.", "check_against_measurements": "This method missed its check: for six elements, differences between mean shifts were 0.32 V off, where 0.25 was allowed and predicting no change gives 0.44. That supports a large change's direction, and not its size. The other quantities are unchecked. Measured with Al alone, in other stacks: +40 mV for each 10¹⁴/cm² (Suarez-Segovia et al., IEEE Electron Device Letters), and +0.12 V for 0.56 nm of its oxide (Zheng et al., IEEE Transactions on Electron Devices, 2022). No measured shift was compared for Ga.", "limits": "There is no silicon channel, gate metal or fixed charge, and the layer was put at the interface by hand. The potentials have no explicit long-range electrostatics. PET-MAD's energies favour large dipoles more than r²SCAN's do, so it probably exaggerates differences between layers. The slab's free faces can set its gap. The melt's height is fixed by an assumed volume for each oxide, which the added thickness mostly repeats.", "note": "This is one small glass. Its step scatters from glass to glass by 0.6 to 1.2 V, depending on the layer, so only the mean of many is a prediction. A state's shares are as the DFT code divides it among the atoms, and another division would give other shares.", "zero_of_the_shifts": "The blank only adds HfO₂ to HfO₂, which should shift nothing, yet its vacuum step lies 0.26 ± 0.05 V from that of the stack with no layer, for an unknown cause. So the zero of these shifts is unsure by about that much, and those from the blank were mostly more negative than the measured ones.", "threshold_shift_of_all_cells_V": {"mean": 0.193, "standard_error": 0.076, "cells": 128, "mean_from_the_stack_with_no_layer": 0.458}, "r2SCAN": {"vacuum_step_hafnia_less_silica_eV": -3.566, "slab_gap_eV": 2.342, "highest_filled_state_shares": {"O": 0.95, "Si": 0.05, "Hf": 0.0, "Al": 0.0, "Ga": 0.0}, "lowest_empty_state_shares": {"O": 0.48, "Si": 0.01, "Hf": 0.43, "Al": 0.02, "Ga": 0.08}, "threshold_shift_V": 2.464, "largest_force_left_eV_per_angstrom": 0.195, "dopants": {"Al": {"effective_coordination_number": 4.08, "oxygen_bond_angstrom": 1.795, "share_of_its_oxygens_on_Si": 0.38, "share_of_its_oxygens_on_Hf": 0.67}, "Ga": {"effective_coordination_number": 3.86, "oxygen_bond_angstrom": 1.861, "share_of_its_oxygens_on_Si": 0.14, "share_of_its_oxygens_on_Hf": 0.86}}, "Si_O_Si_bridges": 42, "oxygens_on_one_Si": 13, "O_O_bonds": 0}, "structure_from_the_learned_potentials": {"cell_angstrom": [10.5, 10.5, 28.0], "elements": "O Si O Si O O Si Si O Si O Si O O O O Si O O O O Si Si O O O Si O O O O O Si O O O O Si O O O O Si O O Si Si Si O O O Si O O Si O O O O O O Si Si O O O O O Si Si Si Si O O O O O Hf O Hf O Hf O O O O Hf O O O Hf O O O Hf Hf O O O O O Hf O O O Hf O O O O O Hf Hf Hf Hf Hf Hf O O Hf O O O O Hf Hf O Hf O O Hf O Hf O O O O Hf Hf Hf O O O O O O O O O O Al O O O Al O Al Al O Al Al Ga O Ga", "tags": "11000111100000111010100001100110101010001001010000001100100111111111110012121112111122121221121111122122122212211212212221221212222211112212121111111111111111111111", "positions_angstrom": [[4.289, 0.117, 10.053], [6.324, 2.859, 11.012], [5.775, 4.204, 5.484], [0.482, 7.724, 6.127], [7.397, 4.171, 7.494], [2.593, 3.831, 9.962], [5.744, 10.46, 10.828], [1.87, 10.175, 12.075], [6.91, 3.779, 12.256], [7.151, 4.893, 6.047], [1.87, 5.605, 8.362], [2.647, 4.184, 8.373], [4.549, 8.046, 6.385], [10.038, 4.964, 7.358], [7.134, 2.75, 9.614], [6.25, 6.178, 11.314], [5.636, 6.892, 9.928], [0.224, 9.252, 5.583], [7.256, 7.749, 9.742], [6.677, 8.81, 7.498], [5.95, 9.49, 12.173], [1.114, 0.074, 6.035], [10.056, 5.0, 5.727], [2.691, 8.866, 8.288], [0.391, 0.531, 7.403], [0.583, 5.131, 12.639], [3.755, 4.545, 10.869], [0.072, 7.45, 7.702], [1.223, 1.496, 5.254], [10.38, 5.732, 9.935], [9.946, 1.848, 14.746], [8.544, 4.627, 5.223], [3.464, 9.208, 9.731], [0.797, 4.043, 5.247], [2.166, 4.134, 14.949], [3.434, 2.932, 5.538], [4.908, 3.463, 10.673], [5.918, 7.465, 7.016], [4.088, 4.281, 7.637], [10.306, 6.548, 5.245], [2.263, 9.227, 10.818], [8.363, 1.619, 7.588], [0.286, 5.98, 8.383], [10.175, 3.295, 11.09], [2.669, 10.062, 6.088], [7.229, 5.421, 12.304], [9.507, 0.617, 8.211], [7.537, 9.067, 8.843], [5.611, 6.534, 8.308], [2.092, 7.518, 6.075], [8.942, 9.605, 8.316], [4.738, 3.371, 6.441], [6.906, 10.312, 9.717], [9.927, 1.183, 9.638], [7.131, 2.637, 7.978], [1.788, 3.089, 7.5], [8.754, 5.499, 11.84], [5.706, 2.26, 7.211], [6.842, 6.506, 6.079], [7.082, 6.072, 13.803], [4.739, 8.278, 10.062], [10.247, 1.67, 11.113], [3.556, 4.262, 14.033], [4.15, 5.938, 10.234], [3.348, 4.558, 12.48], [1.188, 1.08, 11.601], [6.042, 1.384, 11.593], [9.153, 1.051, 12.112], [0.585, 1.606, 15.811], [10.141, 4.894, 11.311], [1.808, 2.898, 5.863], [3.081, 8.616, 6.723], [0.644, 9.017, 15.777], [1.986, 9.032, 22.773], [6.502, 3.081, 16.024], [5.486, 9.029, 22.769], [5.427, 5.463, 19.095], [0.399, 6.685, 18.634], [7.125, 5.144, 17.206], [3.737, 2.632, 22.335], [7.22, 1.28, 14.034], [3.732, 1.564, 18.651], [8.15, 7.477, 16.744], [3.16, 0.105, 12.972], [3.739, 4.102, 20.944], [7.238, 4.1, 20.953], [7.201, 6.605, 18.537], [1.995, 6.588, 22.718], [0.054, 0.502, 16.969], [0.236, 4.104, 20.957], [7.236, 2.627, 22.34], [3.588, 0.075, 17.32], [1.761, 0.192, 19.039], [8.986, 6.588, 22.725], [2.045, 4.192, 17.461], [0.168, 1.633, 18.694], [5.458, 0.149, 19.049], [7.308, 10.258, 17.152], [1.959, 2.71, 18.929], [1.99, 3.78, 22.765], [7.24, 1.375, 20.754], [5.238, 9.362, 17.014], [3.745, 6.63, 20.759], [0.229, 1.378, 20.759], [5.041, 0.528, 15.027], [5.489, 5.219, 21.241], [0.234, 9.35, 20.96], [7.239, 6.628, 20.763], [1.963, 6.842, 14.607], [3.735, 9.35, 20.953], [8.984, 3.779, 22.773], [6.485, 9.798, 13.999], [0.51, 5.306, 14.568], [3.738, 7.881, 22.346], [9.142, 9.276, 16.555], [0.236, 7.883, 22.353], [8.986, 5.22, 21.249], [8.655, 2.608, 17.969], [5.488, 1.336, 22.705], [7.236, 7.88, 22.349], [3.735, 1.375, 20.754], [9.031, 0.356, 19.178], [7.238, 9.347, 20.955], [5.488, 6.586, 22.719], [5.298, 4.197, 17.384], [0.235, 2.632, 22.343], [5.637, 2.659, 18.636], [5.487, 10.464, 21.236], [0.238, 6.63, 20.768], [8.984, 9.031, 22.777], [1.985, 10.467, 21.242], [5.484, 3.778, 22.766], [1.887, 9.319, 17.394], [10.362, 8.515, 18.072], [8.566, 9.745, 14.578], [9.028, 5.866, 19.068], [1.985, 1.34, 22.71], [8.985, 10.467, 21.243], [7.237, 1.202, 18.64], [1.989, 5.22, 21.243], [3.686, 3.001, 17.089], [8.982, 1.337, 22.716], [9.126, 4.706, 15.349], [2.334, 7.793, 18.619], [3.489, 8.328, 16.313], [9.887, 7.059, 14.454], [4.28, 2.744, 14.16], [0.573, 2.875, 16.855], [0.865, 9.284, 12.985], [1.963, 5.344, 19.161], [8.912, 0.875, 13.764], [2.028, 1.178, 15.327], [5.402, 7.82, 18.325], [4.401, 5.389, 14.847], [0.776, 8.172, 14.263], [5.964, 8.513, 15.366], [5.897, 2.134, 14.704], [3.434, 6.686, 15.633], [3.674, 5.723, 17.25], [3.856, 6.759, 18.842], [3.439, 1.056, 14.343], [8.247, 6.419, 15.108], [0.737, 5.68, 16.896], [8.246, 3.711, 16.571]]}, "structure_after_r2SCAN": {"cell_angstrom": [10.5, 10.5, 28.0], "elements": "O Si O Si O O Si Si O Si O Si O O O O Si O O O O Si Si O O O Si O O O O O Si O O O O Si O O O O Si O O Si Si Si O O O Si O O Si O O O O O O Si Si O O O O O Si Si Si Si O O O O O Hf O Hf O Hf O O O O Hf O O O Hf O O O Hf Hf O O O O O Hf O O O Hf O O O O O Hf Hf Hf Hf Hf Hf O O Hf O O O O Hf Hf O Hf O O Hf O Hf O O O O Hf Hf Hf O O O O O O O O O O Al O O O Al O Al Al O Al Al Ga O Ga", "tags": "11000111100000111010100001100110101010001001010000001100100111111111110012121112111122121221121111122122122212211212212221221212222211112212121111111111111111111111", "positions_angstrom": [[4.252, 0.181, 9.985], [6.247, 2.862, 10.965], [5.775, 4.204, 5.484], [0.482, 7.724, 6.127], [7.397, 4.171, 7.494], [2.611, 3.872, 9.966], [5.696, 10.437, 10.753], [1.963, 10.314, 11.971], [6.702, 3.698, 12.444], [7.151, 4.893, 6.047], [1.87, 5.605, 8.362], [2.647, 4.184, 8.373], [4.549, 8.046, 6.385], [10.038, 4.964, 7.358], [7.137, 2.761, 9.638], [6.263, 6.07, 11.222], [5.648, 6.943, 9.9], [0.224, 9.252, 5.583], [7.254, 7.772, 9.775], [6.677, 8.81, 7.498], [5.993, 9.511, 12.091], [1.114, 0.074, 6.035], [10.056, 5.0, 5.727], [2.691, 8.866, 8.288], [0.391, 0.531, 7.403], [0.62, 5.282, 12.456], [3.745, 4.69, 10.797], [0.072, 7.45, 7.702], [1.223, 1.496, 5.254], [10.28, 5.818, 9.908], [10.182, 2.097, 14.401], [8.544, 4.627, 5.223], [3.467, 9.241, 9.688], [0.797, 4.043, 5.247], [2.221, 4.316, 14.794], [3.434, 2.932, 5.538], [4.933, 3.629, 10.626], [5.918, 7.465, 7.016], [4.088, 4.281, 7.637], [10.306, 6.548, 5.245], [2.292, 9.243, 10.799], [8.363, 1.619, 7.588], [0.286, 5.98, 8.383], [10.301, 3.339, 10.986], [2.669, 10.062, 6.088], [7.179, 5.396, 12.31], [9.507, 0.617, 8.211], [7.537, 9.067, 8.843], [5.611, 6.534, 8.308], [2.092, 7.518, 6.075], [8.942, 9.605, 8.316], [4.738, 3.371, 6.441], [6.89, 10.347, 9.675], [9.997, 1.243, 9.563], [7.131, 2.637, 7.978], [1.788, 3.089, 7.5], [8.676, 5.214, 11.834], [5.706, 2.26, 7.211], [6.842, 6.506, 6.079], [7.084, 6.14, 13.744], [4.806, 8.387, 10.051], [10.367, 1.731, 11.003], [3.598, 4.393, 13.886], [4.11, 6.096, 10.199], [3.341, 4.796, 12.384], [1.341, 1.221, 11.449], [5.93, 1.409, 11.582], [9.263, 1.063, 11.944], [0.757, 1.832, 15.519], [10.131, 4.906, 11.224], [1.808, 2.898, 5.863], [3.081, 8.616, 6.723], [0.744, 9.096, 15.618], [2.073, 9.3, 22.453], [6.546, 3.438, 15.475], [5.573, 9.298, 22.449], [5.497, 5.682, 18.754], [0.465, 6.93, 18.329], [7.225, 5.364, 16.886], [3.824, 2.901, 22.015], [7.48, 1.458, 13.896], [3.878, 1.849, 18.316], [8.3, 7.687, 16.553], [3.281, 0.193, 12.827], [3.826, 4.37, 20.624], [7.325, 4.369, 20.633], [7.284, 6.799, 18.233], [2.082, 6.857, 22.397], [0.171, 0.717, 16.638], [0.323, 4.373, 20.636], [7.322, 2.896, 22.02], [3.716, 0.325, 17.044], [1.848, 0.44, 18.733], [9.072, 6.856, 22.404], [2.114, 4.433, 17.193], [0.296, 1.847, 18.371], [5.547, 0.432, 18.78], [7.39, 10.476, 16.91], [2.062, 2.96, 18.662], [2.077, 4.049, 22.445], [7.327, 1.644, 20.433], [5.362, 9.604, 16.721], [3.831, 6.899, 20.439], [0.315, 1.647, 20.438], [5.244, 0.746, 14.737], [5.576, 5.488, 20.921], [0.321, 9.619, 20.639], [7.326, 6.897, 20.442], [2.049, 7.027, 14.354], [3.822, 9.618, 20.632], [9.071, 4.048, 22.453], [6.638, 10.039, 13.82], [0.571, 5.487, 14.361], [3.824, 8.15, 22.026], [9.253, 9.524, 16.404], [0.323, 8.152, 22.032], [9.073, 5.489, 20.929], [8.712, 2.798, 17.559], [5.574, 1.605, 22.385], [7.323, 8.149, 22.029], [3.822, 1.644, 20.433], [9.136, 0.606, 18.859], [7.325, 9.616, 20.635], [5.574, 6.854, 22.398], [5.353, 4.487, 16.857], [0.322, 2.901, 22.023], [5.773, 2.898, 18.132], [5.574, 10.732, 20.916], [0.325, 6.899, 20.447], [9.071, 9.3, 22.457], [2.072, 10.736, 20.922], [5.57, 4.047, 22.446], [2.024, 9.549, 17.112], [10.466, 8.789, 17.91], [8.775, 9.912, 14.449], [9.112, 6.063, 18.8], [2.071, 1.609, 22.39], [9.071, 10.736, 20.923], [7.326, 1.465, 18.315], [2.076, 5.489, 20.923], [3.744, 3.276, 16.796], [9.069, 1.606, 22.396], [9.22, 4.909, 15.077], [2.451, 8.028, 18.324], [3.619, 8.569, 16.002], [9.944, 7.238, 14.182], [4.337, 2.909, 13.882], [0.686, 3.075, 16.591], [0.876, 9.572, 12.909], [2.022, 5.598, 18.872], [9.134, 0.982, 13.605], [2.207, 1.364, 15.113], [5.51, 8.07, 18.05], [4.492, 5.477, 14.734], [0.828, 8.345, 14.066], [6.164, 8.7, 15.156], [6.163, 2.575, 13.966], [3.519, 6.92, 15.355], [3.728, 6.004, 16.972], [3.983, 7.015, 18.528], [3.635, 1.209, 14.135], [8.341, 6.641, 14.923], [0.777, 5.899, 16.622], [8.25, 3.879, 16.175]]}, "run_times": ["melt and quench of 2 cells with the learned potential PET-MAD, 64 runs (164 atoms): 2,020 to 6,448 s each on 4 vCPUs (AMD EPYC, Intel Xeon).", "r²SCAN relaxation, 128 runs (164 atoms): 102 to 666 s each on 16 vCPUs (AMD EPYC, Intel Xeon).", "HSE06 single point, 4 runs (164 atoms): 408 to 1,128 s each on 16 vCPUs (AMD EPYC, Intel Xeon)."]}